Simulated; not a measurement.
{"formula": "HoAuPb", "space_group": "F-43m", "property": "relaxed structure and formation energy", "method": {"name": "r²SCAN", "program": "our DFT code", "known_error": "On compounds of trivalent lanthanides with 4f in the core in our tests, it missed measured volumes by 1.5% and five formation enthalpies by 0.1 eV per atom on average. Its competing phases and elements may have used one too. Put on one zero, their energies agreed within 0.13 meV per atom in nine of ten, but about one magnetic run in fifty ended in another state."}, "notes": ["A learned potential took the relaxation's first steps, and DFT finished it. No distortion of lower symmetry was looked for, except any that an order of spins or orbitals brings, so the crystal may be unstable against one.", "The values with spin–orbit coupling rest on a further run, with no atom moved. All the others leave it out. The coupling's change in the states at the Fermi level is from a coarse mesh of k-points, which in our tests left it up to 0.06 per eV per atom off.", "The hull is built from a list of measured and predicted phases of these elements, in the same method. Most of those were relaxed by a learned potential and then loosely by DFT, which in a few left the potential's cell as it was.", "Ho is calculated as trivalent, with its 4f electrons held in the core, so their moment and levels are left out. Its PAW file is pslibrary's, regenerated with an added f projector that was set by agreement with VASP.", "Its values with spin–orbit coupling are our DFT code's without it, plus the changes that VASP finds in r²SCAN, since our DFT code can't add it with our PAW files that hold 4f electrons in the core."], "caution": "Some of these results are doubtful; see the notes after them.", "values": {"formation_energy_eV_per_atom": -0.816, "energy_above_hull_meV_per_atom": 0, "band_gap_eV": 0.0, "states_at_fermi_level_per_eV_per_atom": 0.03, "unenhanced_sommerfeld_coefficient_mJ_per_K2_per_mol_of_atoms": 0.08, "density_g_per_cm3": 12.26, "volume_Å3_per_atom": 25.7, "magnetic_order_without_4f_moments": "none", "formation_energy_with_spin_orbit_eV_per_atom": -0.814, "band_gap_with_spin_orbit_eV": 0.0, "states_at_fermi_level_with_spin_orbit_per_eV_per_atom": 0.06, "dimensions_of_bonding": 3, "is_polar": false, "nearest_neighbours_Å": {"Au–Pb": 2.93, "Ho–Au": 2.93}, "neighbours": {"Ho": "4 Au at 2.93 Å and 6 Pb at 3.38 Å", "Au": "4 Ho at 2.93 Å and 4 Pb at 2.93 Å", "Pb": "4 Au at 2.93 Å and 6 Ho at 3.38 Å"}, "lowest_mixture_of_other_formulas": [{"formula": "Ho2Au2Pb", "space_group": "P4/mbm", "share_of_atoms": 0.833, "formation_energy_eV_per_atom": -0.878, "structure_is_from": "Alexandria"}, {"formula": "Pb", "share_of_atoms": 0.167}], "energy_above_that_mixture_meV_per_atom": -84}, "measured": ["Measured at an unlisted temperature: a = 6.718 Å (Marazza et al., Journal of the Less Common Metals, 1988; COD 1510179). The relaxed volume is 1.7% larger.", "Measured: volume 25.27 Å³/atom (diffraction)."], "structure": {"cell": {"a": 6.756}, "sites": [["Ho", "4a", 0, 0, 0], ["Au", "4c", 0.25, 0.25, 0.25], ["Pb", "4b", 0.5, 0.5, 0.5]], "relaxed_in": "r²SCAN", "before_relaxation": {"source": "a measured one from the Crystallography Open Database", "space_group": "F-43m", "cell": {"a": 6.718}, "sites": [["Ho", "4a", 0, 0, 0], ["Au", "4c", 0.25, 0.25, 0.25], ["Pb", "4b", 0.5, 0.5, 0.5]]}}, "notes_on_the_results": {"notes": ["The states at the Fermi level are averaged over about 0.1 eV. Its bands overlap so little that this average may be what gives it most of them, so they and the Sommerfeld coefficient are only rough.", "The formation energy is relative to hcp Ho (with weak ferromagnetic 5d moments in r²SCAN; another order or stacking of that metal may lie slightly lower), fcc Au and fcc Pb.", "Learned potentials relaxed some other structures of this formula and put them higher, and DFT didn't calculate them. The nearest are in space groups P6_3mc and P6_3/mmc, and are estimated to lie about 110 and 125 meV per atom higher.", "The relaxed crystal is itself among the listed phases, one from the Materials Project, and the Materials Project or the COD lists a sample in its space group.", "Formation energies here have false steps from one lanthanide to the next. The energy above the hull mostly cancels these steps. These calculations overstate the lanthanides' contraction. In our r²SCAN tests against measured cells, insulators' volumes were typically 2% too large with Pr or Nd and 1 to 2% too small with Dy to Tm, against 0.5% too large with Y, La or Lu.", "No lower state came from starting with parallel spins.", "Any gap is under 0.05 eV, as the valence and conduction bands touch or nearly do. They are at most 0.01 eV apart.", "In VASP's r²SCAN it has no gap with spin–orbit coupling, as the valence and conduction bands overlap by at least 0.13 eV. Without it there is none, as they touch.", "Its bands, in r²SCAN, touch or overlap only slightly, and that functional can close a real gap.", "In r²SCAN the crystal came out without moments, but a metal with much Ho can have a lower state with weak 5d moments, as the element has. Its formation energy, and any height above the hull, would then be slightly too high."]}, "run_times": {"relaxation_and_ground_state": ["Our DFT code, r²SCAN single point, 4 runs (3 atoms): from 5 s (432 k-points, spin-polarised, light settings) to 7 s (5×5×5 k-mesh, spin-polarised) on 4 vCPUs (AMD EPYC), summing to 24 s.", "Our DFT code, r²SCAN relaxation, 2 runs (3 atoms): 7 s (8×8×8 k-mesh, 4 steps) and 18 s (14×14×14 k-mesh, 5 steps) on 4 vCPUs (AMD EPYC).", "Our DFT code, r²SCAN single point with band energies, 4 runs (3 atoms, 8×8×8 k-mesh): from 7 s (bands at 9 k-points) to 11 s (bands at 298 k-points) on 4 vCPUs (AMD EPYC), summing to 35 s."]}}